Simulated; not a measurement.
{"formula": "NiF2", "space_group": "P4_2/mnm", "property": "relaxed structure and ground state", "method": {"name": "PBEsol", "program": "VASP 6.6.1", "in_general": "The crystal is relaxed with density functional theory in VASP, a plane-wave PAW code, using PBEsol, a GGA functional, with spin. DFT starts from a learned potential's guess (PET-MAD or PET-OMat) where that lies near the starting structure, and from the starting structure too where the guess goes far. A few collinear magnetic orders are tried wherever a moment survives, and the relaxation keeps the starting symmetry unless such an order lowers it. All this is at 0 K, for perfectly ordered crystals, without zero-point energy, spin–orbit coupling, a Hubbard U or long-range dispersion forces. VASP gives the energies, forces and stresses, and our own optimiser moves the atoms and the cell, with the stress corrected for the finite cutoff."}, "values": {"volume_Å3_per_atom": 10.91, "density_g_per_cm3": 4.91, "formation_energy_eV_per_atom": -1.641, "band_gap_eV": 1.11, "least_direct_gap_eV": 1.17, "magnetic_order": "antiferromagnetic", "net_spin_moment_μB_per_formula_unit": 0.0, "largest_atomic_spin_moment_μB": 1.57}, "structure": {"cell": {"a": 4.637, "c": 3.043}, "sites": [["Ni", "2a", 0, 0, 0], ["F", "4f", 0.3027, 0.3027, 0]], "relaxed_in": "PBEsol", "starting_structure": "a measured one from the Crystallography Open Database", "before_relaxation": {"space_group": "P4_2/mnm", "cell": {"a": 4.65, "c": 3.084}, "sites": [["Ni", "2a", 0, 0, 0], ["F", "4f", 0.3036, 0.3036, 0]]}}, "measured": ["Measured at an unlisted temperature: a = 4.650 Å and c = 3.084 Å (Costa et al., Acta Crystallographica B, 1993; COD 2100985). The relaxed volume is 1.9% smaller. In the measured cell, the relaxed fractional coordinates put every atom within 0.01 Å of its measured place."], "notes_on_the_results": {"notes": ["Relaxed NiF₂: space group P4_2/mnm, 6 atoms in the primitive cell, 10.91 Å³ per atom, 4.91 g/cm³", "Neighbours: Ni has 6 F (2 at 1.99 and 4 at 2.00 Å) [NiF₆ octahedron, angles 81 to 99°]. F has 3 Ni (1 at 1.99 and 2 at 2.00 Å). The shortest Ni–Ni distance is 3.04 Å.", "Formation energy: −1.641 eV per atom, from ferromagnetic fcc Ni (space group Fm-3m) and F₂ molecules.", "Magnetism: antiferromagnetic, with no net moment. Spins are parallel out to 3.04 Å, and opposed in all of the Ni–Ni pairs at 3.62 Å and in none at 4.64 Å. The spins form alternating (100) layers, 2.3 Å apart. The moments within atomic spheres, whose radii are about 0.4 of each atom's shortest bond and so grow with it, are Ni ±1.57, F ±0.05 μB.", "This is the lowest state found from ten collinear starts. On the structure relaxed from parallel spins, rougher runs with fewer k-points give the states these energies in meV per Ni, by the share of Ni–Ni pairs that are opposed: this order (none at 3.08 Å, all at 3.62 Å and none at 4.63 Å), −71; half at 3.08 Å, 3/4 at 3.62 Å and 1/4 at 4.63 Å, −62; all at 3.08 Å, half at 3.62 Å and half at 4.63 Å, −50; all at 3.08 Å, half at 3.62 Å and all at 4.63 Å, −48; parallel, 0. With each relaxed and with the full k-points, this state lies 72 meV per Ni below parallel spins. The list leaves out further states, from −46 up.", "Band gap (PBEsol): 1.11 eV, indirect, from Γ to M. The least direct gap is 1.17 eV, at M."]}, "run_times": {"this_calculation": ["VASP, PBEsol single point, 12 runs: from 10 s (6 atoms, 128 k-points, light settings) to 59 s (12 atoms, 64 k-points, spin-polarised, light settings) on 16 vCPUs, summing to 6.0 min.", "VASP, PBEsol single point, 2 runs (24 atoms, 32 k-points, spin-polarised, light settings): 89 s to 2.4 min each on 32 vCPUs (AMD EPYC).", "The learned potential PET-OMat, finite-difference Hessian to precondition DFT's relaxation, 4 runs: from 8 s to 10 s (both of those: 6 atoms) on 4 vCPUs, summing to 35 s.", "VASP, PBEsol relaxation, 4 runs (spin-polarised, 3 steps): from 48 s (6 atoms, 72 k-points) to 2.6 min (12 atoms, 32 k-points) on 16 vCPUs (AMD EPYC), summing to 5.6 min.", "VASP, PBEsol single point with band energies (6 atoms, 300 k-points, bands at 197 k-points, spin-polarised): 74 s on 16 vCPUs (AMD EPYC).", "Together these used 5.5 vCPU-hours."]}}